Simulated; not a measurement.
{"formula": "La6Zn5", "space_group": "Immm", "property": "electric field gradients and quadrupole couplings", "method": {"name": "r²SCAN", "program": "dft", "known_error": "In our tests on 74 crystals, 83 quadrupole couplings of various elements lay typically 10% from the measured ones, and within 25% four times in five, though small ones can be far off."}, "notes": ["The gradients are for atoms at rest. Vzz is the tensor's principal value of largest size. A coupling is the size of eQVzz/h, for the isotope's tabulated quadrupole moment Q (Stone, IAEA, INDC(NDS)-0833, 2021). A site's number counts its element's sites in the structure's order."], "caution": "Some of these results are doubtful; see the notes after them.", "structure": {"cell": {"a": 5.237, "b": 7.533, "c": 15.693}, "sites": [["La", "4g", 0, 0.2491, 0], ["La", "8l", 0, 0.2472, 0.3374], ["Zn", "2b", 0, 0.5, 0.5], ["Zn", "4i", 0, 0, 0.1702], ["Zn", "4j", 0.5, 0, 0.3252]], "relaxed_in": "r²SCAN", "starting_structure": "a calculated one from the Alexandria database"}, "values": {"sites": {"La1": {"Vzz_1e21_V_per_m2": 6.42, "asymmetry": 0.04, "Vzz_axis": "along a", "isotope": "139La", "quadrupole_coupling_size_MHz": 32.0, "highest_NQR_line_MHz": 6.85}, "La2": {"Vzz_1e21_V_per_m2": 4.77, "asymmetry": 0.46, "Vzz_axis": "towards a neighbouring Zn", "isotope": "139La", "quadrupole_coupling_size_MHz": 23.8, "highest_NQR_line_MHz": 4.98}, "Zn1": {"Vzz_1e21_V_per_m2": 2.67, "asymmetry": 0.96, "isotope": "67Zn", "quadrupole_coupling_size_MHz": 7.89, "highest_NQR_line_MHz": 2.1}, "Zn2": {"Vzz_1e21_V_per_m2": 0.29, "asymmetry": 0.23, "isotope": "67Zn", "quadrupole_coupling_size_MHz": 0.845, "highest_NQR_line_MHz": 0.251}, "Zn3": {"Vzz_1e21_V_per_m2": -1.42, "asymmetry": 0.08, "isotope": "67Zn", "quadrupole_coupling_size_MHz": 4.2, "highest_NQR_line_MHz": 1.26}}}, "ground_state": {"method": "r²SCAN", "program": "dft", "energy_above_hull_meV_per_atom": 41, "magnetic_order": "none"}, "notes_on_the_results": {"notes": ["At Zn1, Zn2 and Zn3, a coarser mesh of k-points may change the gradient by up to a quarter, or by 0.04 × 10²¹ V/m² where it is small.", "Where the asymmetry is near 1, Vzz's sign and axis say little."]}, "run_times": {"this_property": ["r²SCAN single point with electric field gradients, 2 runs (11 atoms): 17 s (320 k-points) and 24 s (576 k-points) on 16 vCPUs (AMD EPYC)."]}}